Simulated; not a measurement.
{"formula": "TiCr2", "space_group": "P6_3/mmc", "property": "relaxed structure and ground state", "method": {"name": "BEEF-vdW", "program": "VASP 6.6.1", "in_general": "The crystal is relaxed with density functional theory in VASP, a plane-wave PAW code, using BEEF-vdW, a nonlocal van der Waals functional that was trained on molecules, solids and surfaces, with spin. DFT starts from a learned potential's guess (PET-MAD or PET-OMat) where that lies near the starting structure, and from the starting structure too where the guess goes far. A few collinear magnetic orders are tried wherever a moment survives, and the relaxation keeps the starting symmetry unless such an order lowers it. All this is at 0 K, for perfectly ordered crystals, without zero-point energy, spin–orbit coupling or a Hubbard U. VASP gives the energies, forces and stresses, and our own optimiser moves the atoms and the cell, with the stress corrected for the finite cutoff."}, "values": {"volume_Å3_per_atom": 13.5, "density_g_per_cm3": 6.22, "formation_energy_eV_per_atom": -0.062, "band_gap_eV": 0.0, "magnetic_order": "none"}, "structure": {"cell": {"a": 4.884, "c": 7.843}, "sites": [["Ti", "4f", "1/3", "2/3", 0.0606], ["Cr", "2a", 0, 0, 0], ["Cr", "6h", 0.83, 0.66, 0.25]], "relaxed_in": "BEEF-vdW", "starting_structure": "a measured one from the Crystallography Open Database", "before_relaxation": {"space_group": "P6_3/mmc", "cell": {"a": 4.932, "c": 8.005}, "sites": [["Ti", "4f", "1/3", "2/3", 0.0625], ["Cr", "2a", 0, 0, 0], ["Cr", "6h", 0.833, 0.666, 0.25]]}}, "measured": ["Measured at an unlisted temperature: a = 4.932 Å and c = 8.005 Å (Dopovidi Akademii Nauk Ukrains'koi RSR, Seriya A: Fiziko-Tekhnichni ta Matematichni Nauki, page 837, 1970; COD 1525361). The relaxed volume is 3.9% smaller. In the measured cell, the relaxed fractional coordinates put every atom within 0.03 Å of its measured place."], "notes_on_the_results": {"notes": ["Relaxed TiCr₂: space group P6_3/mmc, 12 atoms in the primitive cell, 13.50 Å³ per atom, 6.22 g/cm³", "Neighbours: Ti has 12 Cr (3 at 2.80 and 9 at 2.86 Å) and 4 Ti (1 at 2.97 and 3 at 2.98 Å). Cr1 has 6 Cr at 2.43 Å and 6 Ti at 2.86 Å [icosahedron]. Cr2 has 6 Cr (2 at 2.39, 2 at 2.43 and 2 at 2.49 Å) and 6 Ti (2 at 2.80 and 4 at 2.86 Å) [icosahedron].", "Formation energy: −0.062 eV per atom, from hcp Ti (space group P6_3/mmc) and antiferromagnetic bcc Cr (space group Im-3m).", "Magnetism: no moments. No lower state came from starting with parallel or opposed spins.", "Band gap (BEEF-vdW): none, so it is a metal. The density of states at the Fermi level, averaged over about 0.1 eV, is 0.61 per eV per atom."]}, "run_times": {"this_calculation": ["VASP, BEEF-vdW single point, 13 runs (12 atoms): from 76 s (48 k-points, spin-polarised, light settings) to 12 min (196 k-points, spin-polarised, light settings) on 16 vCPUs (AMD EPYC), summing to 76 min.", "VASP, BEEF-vdW single point, 5 runs (24 atoms, spin-polarised, light settings): from 12 min to 1.7 h (both of those: 96 k-points) on 32 vCPUs, summing to 3.6 h.", "The learned potential PET-OMat, finite-difference Hessian to precondition DFT's relaxation, 4 runs: from 10 s (12 atoms) to 15 s (24 atoms) on 4 vCPUs (AMD EPYC), summing to 49 s.", "VASP, BEEF-vdW relaxation, 2 runs (12 atoms): 5.7 min (144 k-points, 4 steps) and 15 min (320 k-points, 3 steps) on 16 vCPUs (AMD EPYC).", "VASP, BEEF-vdW relaxation, 2 runs (24 atoms, 54 k-points, spin-polarised, 8 steps): 2.3 to 4.4 h each on 32 vCPUs (Intel Xeon).", "VASP, BEEF-vdW single point with band energies (12 atoms, 320 k-points, bands at 88 k-points): 4.4 min on 16 vCPUs (Intel Xeon).", "Together these used 356 vCPU-hours."]}}